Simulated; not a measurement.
{"formula": "Ti3Fe8In", "space_group": "R3m", "property": "magnetic moments under pressure", "method": {"name": "r²SCAN, from cells of slightly less and more volume with the shape and atoms relaxed, at 0 K", "program": "dft", "known_error": "In our tests of r²SCAN on three strongly magnetic metals, the net moment's fall with pressure was within 12% of the measured one in two of them, but three times too small in YFe₂, and in 29 crystals whose d ln m/d ln V was 1 or more, another meta-GGA found no magnetic order in half, and typically differed by a factor of two in the rest."}, "notes": ["The remaining notes are on the crystal's structure and ground state.", "r²SCAN puts the magnetic metals Cr, Fe and Co too low in energy beside many of their compounds, so one that has been made can seem unstable, most of all where that element is among its competing phases.", "r²SCAN can give a metal moments that are too large, or that the real one lacks, and can choose the wrong order."], "values": {"log_moment_slope_with_log_volume": 1.12, "hydrostatic_bulk_modulus_GPa": 139}, "structure": {"cell": {"a": 4.86, "c": 23.892}, "sites": [["Ti", "3a", 0, 0, 0], ["Ti", "3a", 0, 0, 0.1251], ["Ti", "3a", 0, 0, 0.4999], ["Fe", "3a", 0, 0, 0.3123], ["Fe", "3a", 0, 0, 0.8118], ["Fe", "9b", 0.1661, 0.8339, 0.3966], ["Fe", "9b", 0.1677, 0.8323, 0.8941], ["In", "3a", 0, 0, 0.6248]], "relaxed_in": "r²SCAN", "starting_structure": "a guess, made by putting other elements into a structure that a learned potential had relaxed, and scaling its cell"}, "ground_state": {"method": "r²SCAN", "program": "dft", "energy_above_hull_meV_per_atom": 9, "magnetic_order": "ferrimagnetic"}, "notes_on_the_results": {"notes": ["With 2% less and more volume (steps of 0.02 in ln V), and the shape and atoms relaxed, in the same magnetic order, the pressure changes by +2.88 and −2.68 GPa, which is a bulk modulus of 139 GPa. Each 1% of volume changes a by 0.33% and c by 0.34%.", "The integral of the spin density's size, which is 2.18 μB per atom, changes by −2.32% when squeezed and by +2.18% when stretched, so d ln m/d ln V is 1.12. The net moment changes by −0.189 and +0.158 μB per formula unit."]}, "run_times": {"this_property": ["r²SCAN relaxation in a fixed cell, 5 runs (12 atoms, 500 k-points, spin-polarised): from 22 s (1 step) to 1.8 min (3 steps) on 16 vCPUs (Intel Xeon), summing to 5.5 min."]}}